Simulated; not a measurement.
{"formula": "Tm2S3", "space_group": "R-3c", "property": "orbital make-up of the electronic states", "method": {"name": "r²SCAN, with Löwdin's projections of the states", "program": "our DFT code", "known_error": "In our tests on 61 crystals, our DFT code and VASP agreed within 0.05 eV on a centre and 1 point on a share nine times in ten, but another choice of orbitals often changes a share by 10 to 60% of itself, and typically moves a centre by 0.1 eV, or by 0.3 for an early metal's d and 0.7 for a metal's p."}, "notes": ["Our DFT code projects the states on free atoms' orbitals, made orthogonal by Löwdin's method, and our own script averages over energy, so counts and shares are approximate.", "A shell's centre is the mean energy of the middle 80% of its filled states, over all its element's atoms, and its marks are the means around their 10% and 90% points. Its count includes its share of the bonds, so a formally empty shell has one too.", "Energies are from the valence-band top, and states are counted down to −17 eV. A shell may have gaps between its marks, so its centre is a mean and needn't be a level. Weight in a distant band can pull a mark far out, and the centre too.", "The shares of the highest filled and the lowest empty state are means over any states that are degenerate with them. Those within 0.3 eV can differ, since a flatter band nearby can outweigh that state.", "The rest of the states lies in shells that aren't named, such as most elements' outer s, or in no orbital, as between the atoms. Most metals' empty p shells aren't projected on, so their neighbours' counts and shares take in part of that weight.", "The d shell of Tm is wide enough to take in part of the neighbours' states, so its weight in the filled states can be too high.", "The remaining notes are on the crystal's structure and ground state.", "A real form can lie above another if it is made at high pressure or temperature. DFT can also misrank two forms, as r²SCAN puts rutile above anatase, and hcp Co above bcc.", "Tm is calculated as trivalent, with its 4f electrons held in the core, so their moment and levels are left out. Its PAW file is pslibrary's, regenerated with an added f projector that was set by agreement with VASP.", "Tm's empty 4f level may really lie below the conduction band, and narrow the gap.", "The gap in r²SCAN is usually too narrow, unless a real 4f level lies inside it."], "caution": "The crystal's structure or ground state is in some doubt; see the notes after the results.", "values": {"filled_shells": {"Tm 5d": {"electrons_per_atom": 1.7, "centre_eV": null, "lower_mark_eV": null, "upper_mark_eV": -1.0}, "S 3p": {"electrons_per_atom": 4.8, "centre_eV": -1.7, "lower_mark_eV": -3.2, "upper_mark_eV": -0.4}}, "shares_within_0.3_eV_of_the_valence_band_top_percent": {"S 3p": 92, "Tm 5d": 6, "the rest": 2}, "shares_within_0.3_eV_of_the_conduction_band_bottom_percent": {"Tm 5d": 86, "S 3p": 6, "the rest": 8}, "shares_of_the_highest_filled_state_percent": {"S 3p": 95, "Tm 5d": 4, "the rest": 2}, "shares_of_the_lowest_empty_state_percent": {"Tm 5d": 90, "S 3p": 3, "the rest": 7}}, "structure": {"cell": {"a": 6.765, "c": 18.269}, "sites": [["Tm", "12c", 0, 0, 0.1506], ["S", "18e", 0.3031, 0, 0.25]], "relaxed_in": "r²SCAN", "starting_structure": "a measured one from the Crystallography Open Database"}, "ground_state": {"method": "r²SCAN", "program": "our DFT code", "energy_above_hull_meV_per_atom": 13, "magnetic_order_without_4f_moments": "none"}, "notes_on_the_results": {"notes": ["Part of Tm 5d lies far down, among the s bands, which pull its lower mark down to −11.4 eV, and can pull its centre too, which comes out at −3.33 eV, so neither is given as a value.", "The remaining notes are on the crystal's structure and ground state.", "The crystal lies 13 meV per atom above another structure of this formula, a measured one (COD 1537163) in space group Ia-3."]}, "run_times": {"this_property": ["Our DFT code, r²SCAN single point with density of states (10 atoms, 5×5×5 k-mesh, 10×10×10 k-mesh for the density of states): 13 s on 16 vCPUs (AMD EPYC)."]}}